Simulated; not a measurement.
{"title": "Selective deposition: Ru(tmm)(CO)₃ [tricarbonyl(trimethylenemethane)ruthenium] on a layer of the inhibitor BuSH [butanethiol] on bare amorphous HfO₂", "layer": {"each_molecule_binds_by": "BuSH → C₄H₉S* + H*", "molecules_in_the_full_cell": 1, "molecules_per_nm2": 0.8, "note": "The layer is taken as given here, whether or not it would form and last at a process's temperature."}, "notation": "A star marks what is bound to the surface, and an inhibitor's group is written as its formula in square brackets.", "series": [{"series": "Selective deposition: Ru(tmm)(CO)₃ [tricarbonyl(trimethylenemethane)ruthenium] on a layer of BuSH [butanethiol] on each surface", "what_changes": "the surface"}, {"series": "Selective deposition: each precursor on a layer of BuSH [butanethiol] on bare amorphous HfO₂", "what_changes": "the precursor"}, {"series": "Selective deposition: Ru(tmm)(CO)₃ [tricarbonyl(trimethylenemethane)ruthenium] on a layer of each inhibitor on bare amorphous HfO₂", "what_changes": "the inhibitor"}], "method": {"slab": "The slab was cut from a glass that the learned potential PET-MAD-S 1.6 quenched from the melt, and that r²SCAN+rVV10 relaxed to zero stress. Its lower part is held, and carries three split water molecules. That potential placed the water, and annealed the slab, and r²SCAN+rVV10 then chose among several forms. Learned potentials proposed the layer's packing. For this record DFT relaxed all but the 49 held atoms of the slab's 108 (Hf₂₈C₄H₁₆SO₅₉), in a periodic cell of 11.05 by 10.82 Å at 92° (1.19 nm²) that is 30 Å high.", "dft": "Plane-wave PAW DFT, with a cutoff of 540 eV (around which the plane waves fade out), the Γ point alone, Gaussian smearing of 0.01 eV and a dipole correction. Each gas is one molecule in a box, at the same cutoff. Structures were converged on r²SCAN+rVV10's own forces, to 0.05 eV/Å, or at worst 0.1, unless a doubt says otherwise, by our optimiser, in which a learned potential only chooses the next point. Each energy is then a single point with a search for lower electronic states, magnetic ones included. The values in HSE06-D3(BJ), optB88-vdW, rev-vdW-DF2 and ωB97M-V are such single points on r²SCAN+rVV10's structures, and not those methods' own minima or saddles.", "search": "The structures were proposed by the potential PET-MAD (PET-MAD-S 1.6, learned from r²SCAN without spin), with D3(BJ) added. For binding, the whole precursor was dropped on the layer from up to 32 starts, and the lowest were briefly annealed with the layer. A reaction's own start counts as bound too, unless the potential's way in to it has a hump that would hinder it. A lower start behind such a hump is noted, or listed as a reaction if it binds by over 1.8 eV. Each search's energies count from the lowest, in DFT, of a few forms of the layer alone, among them any lower one that it had itself made. These reactions were searched, unless a note says otherwise: the sort that is fastest on the clean face and up to two others, at the roomiest places that the layer leaves, and the likeliest of a few sorts of attack on the inhibitor. For each, the precursor was lowered into the layer from up to 32 starts, held with its bonds half made, and annealed. The lowest structures were climbed to saddles, or scanned along those bonds. Where the top was low, the precursor was also drawn back out by stages, to look for a higher point on its way in. DFT then converged the best path's top and its products, but didn't follow the path between them. A saddle has a negative curvature in DFT along the reacting bonds, and may have soft unstable motions besides. Where none was reached, the top is a structure that springs held, without the springs' energy, which can lie above or below the true saddle. Where the way in has a top too, the values are for the one whose free energy at 500 K is estimated to be higher, and each rate takes whichever is higher by its own method and temperature. A second learned potential also annealed some of the best structures, and its structure is used where DFT found that clearly lower. A lower pose or path, or another reaction altogether, may exist.", "warnings": "The optimiser's points go through the program's interface for dynamics, which can warn of a trajectory's energy whenever the search jumps to an unrelated structure. A real change of electronic state at a given structure shows against its single point, and is then listed as a doubt.", "states": "All of these are r²SCAN+rVV10's, unless a key names another method. An atom's number is its place in the cell, and a bonded neighbour is any atom within about 1.3 times the sum of the covalent radii, which at a saddle can be a mere contact. Energies count from the surface before the step, with any arriving gas far away. A slab's gap and edges are those of the whole thin slab at its k-points, surface states and underside included, so they aren't the material's own. The dipole is the whole cell's, and is positive where its positive end is on top. The room above a site is the mean distance to the inhibitors' nearest heavy atom from points 1.5, 3 and 4.5 Å above it, each counted up to 6 Å. Positions are those of the precursor and the atoms that hold it, with the vacuum along +z.", "rates": "Rates are by transition-state theory, from each named method's energies on r²SCAN+rVV10's structures, with a value for each temperature. The spread is the range of the methods' logarithms. rev-vdW-DF2 and optB88-vdW are close kin, so their agreement shows little. Gases are ideal, with their translation, rigid rotation, symmetry number and spin. Calculated vibrations are r²SCAN+rVV10's harmonic ones, of the whole molecule and of the surface's light atoms that it engages. A small imaginary one counts as real, and any under 50 cm⁻¹ is raised to that. Estimated vibrations come from a rule of ours, which turns a gas's rigid motions into soft vibrations and is fitted to calculated ones, so their prefactors are only typical ones. On 919 calculated states, most of them outside that fit, it misses the free energy's thermal part by 12% on average (about 13-fold in a rate at 280 °C), and by far more with bulky ligands, so it's shifted to match a like calculated state where there is one. For a bulky precursor that is bonded or reacting on an insulator's layer, that shift instead comes from fits of ours to how tightly its structure is held, made on about 4,000 calculated states. With each face left out in turn, they miss those states' thermal part by 5% on average (about threefold in a rate at 250 °C). They're less sure in the most crowded states, and at a top that is no saddle. Every site is taken to cover 0.2 nm², to match the calculated one, to ignore its neighbours and to trap each molecule that strikes it while it's empty. Desorption follows from that by detailed balance. “At once” marks a constant over kT/h, about 10¹³ s⁻¹, where this theory fails and no spread is given. A reaction's rate is how fast an unreacted site is converted for good, if that were its only reaction. A product can fall back until its by-product leaves, or until a further step uses it up, which is assumed to take a second. Only the time that a site spends unreacted is counted, so a rate can exceed that step's. The rate includes the wait for a molecule, so it can't exceed the collisions, and methods that all reach that limit may still differ on the barrier. Tunnelling, other conformers and a weakly bound molecule's free gliding are left out, so the spread isn't the whole error. These are single steps on an ideal face, and not rates of growth."}, "known_errors": ["This method's transition states missed our check against measurements: r²SCAN+rVV10 put 18 of 19, mostly of small molecules on silicon and metals, lower against the gas than experiments do, and was off by 0.38 eV on average (76% of their mean size, or 3.7 decades in a rate at 250 °C), and rev-vdW-DF2 by 0.30 eV (59%). A second check judged r²SCAN+rVV10's mean errors by pass marks that we fixed beforehand. Its measurements are mostly of small molecules, and its desorptions mostly of weakly bound ones, near 200 K. The 55 free-energy barriers to desorption from metals were 22% off, mostly too high, which passes, but is no better than guessing one value for all (rev-vdW-DF2 was 30% off, mostly too low, and misses). Without Au and Ag r²SCAN+rVV10's error is 32%, which would miss. The 31 on bare oxides and graphite were 18% off, which passes (rev-vdW-DF2 was 29% off, and misses). The 20 prefactors of desorption were 1.5 decades off, mostly too high, which only just passes, but is no better than guessing one value for all. The 16 free-energy barriers to a first reaction on metals were 26% off, mostly too low, which misses (rev-vdW-DF2 was 26% off, mostly too low, and misses). The 14 free-energy barriers to a layer's decomposition on metals were 51% off, mostly too high, which misses, and is no better than guessing one value for all (rev-vdW-DF2 was 50% off, and misses). The worst was four times too high, in a perfect layer that left its fragments no free site, and 3 more layers gave no value. The 10 chances that a precursor reacts at a collision were 4.2 decades off, too high in 8, which misses, and is no better than guessing one value for all (rev-vdW-DF2 was 4.0 decades off, too high in 8, and misses). About half of those references are our estimates from the dose that saturates a face, whereas the calculation is for its best site. The 12 chances that H₂ or CH₄ reacts at a collision with a metal were 1.6 decades off, too high in 12, which passes (rev-vdW-DF2 was 1.0 decades off, too high in 10, and passes). The 43 full layers' densities were 27% off, which misses. On metals the outcome was right for 42 of 43 molecules that react on heating, and 18 of 27 that leave whole, which misses. Another 5 of its slowest cases hadn't ended. No rate was checked for a precursor of Mo, Ru or Hf, on a native oxide, or for any precursor on a layer.", "The layer is one packing in a small periodic cell, on an ideal slab, and a missing molecule repeats in every cell. A real layer has a range of gaps, and boundaries and dirt, and can spread aside to make room. A co-reactant can also change it, as by hydrolysing a silane's remaining ligands. So these numbers don't say whether a real film grows. No barrier in a layer has been checked against a measurement.", "Forty cases on layers were searched again, from another seed and with twice the effort. In r²SCAN+rVV10, 76 bound states moved by 0.06 eV on average (5% of the binding), and three were lower by 0.2 to 0.9 eV. 126 reactions' tops moved by 0.15 eV (13% of their mean distance from the gas's level): 12 were lower by 0.2 to 1.3 eV, and 14 higher by 0.2 to 1.0. So the fastest rate at 250 °C moved over a hundredfold on 17 of 75 faces. Both searches share their potentials and their rules for sites, and can miss the same path.", "Outside the rates, energies are electronic ones, extrapolated to no smearing, with no zero-point, thermal or entropy terms and no spin–orbit coupling. They hold for this slab and coverage, and the slab's size wasn't varied for this case.", "These are calculated steps on ideal slabs, and no forecast of whether or where a film grows, even where the methods agree. A rule that we built on such steps called 22 of 50 published cases of selective deposition rightly (44%), where always saying “no selectivity” gets 25."], "doubts": ["This is one patch of 1.2 nm² of one glass, whose sites differ from each other and from other patches'."], "on_the_full_layer": {"the_layer_alone": {"room_above_the_roomiest_site_Å": 5.4, "gap_eV": {"r²SCAN+rVV10": 3.32, "HSE06-D3(BJ)": 4.17}, "band_edges_from_the_vacuum_eV": {"r²SCAN+rVV10": {"highest_filled": -5.82, "lowest_empty": -2.5}, "HSE06-D3(BJ)": {"highest_filled": -6.29, "lowest_empty": -2.13}}, "dipole_e_Å": -0.25}, "binding": {"value": {"quantity": "adsorption energy of the whole precursor, which is negative where it binds", "eV": {"r²SCAN+rVV10": -1.16, "HSE06-D3(BJ)": -1.23, "optB88-vdW": -1.22, "rev-vdW-DF2": -0.91, "ωB97M-V": -1.18}, "agreement": "The slab's 5 methods with dispersion agree on the sign, and span 0.32 eV, or 28% of r²SCAN+rVV10's value."}, "held_by": "bonding of its O to the face's Hf", "shortest_distances_Å": {"its O to the face's Hf": 2.38}, "height_of_its_Ru_above_the_undisturbed_layer's_highest_heavy_atom_Å": 0.2, "bader_charge_of_the_bound_molecule_e": 0.0}, "reactions": [{"sort": "loss of its CO to the gas", "equation": "Ru(tmm)(CO)₃ → Ru(tmm)(CO)₂* + CO"}, {"sort": "an attack at a lone pair of the inhibitor's S", "equation": "[C₄H₉S]* + Ru(tmm)(CO)₃ → [C₄H₉S]Ru(tmm)(CO)₂* + CO", "outcome": "DFT converged a saddle. On the way in between the inhibitors, the potential found no hump that lay above both its own top of the reaction and a level 1.1 eV under the gas.", "doubts": ["Some of these results are doubtful; see the notes after them."], "values": [{"quantity": "energy of the saddle, from the layer and the gas apart", "eV": {"r²SCAN+rVV10": 0.6, "HSE06-D3(BJ)": 0.56, "optB88-vdW": 0.45, "rev-vdW-DF2": 0.76, "ωB97M-V": 0.49}, "agreement": "The slab's 5 methods with dispersion agree on the sign, and span 0.31 eV, or 52% of r²SCAN+rVV10's value."}, {"quantity": "barrier, from the bound precursor to the saddle", "eV": {"r²SCAN+rVV10": 1.76, "HSE06-D3(BJ)": 1.78, "optB88-vdW": 1.67, "rev-vdW-DF2": 1.68, "ωB97M-V": 1.68}, "agreement": "The slab's 5 methods with dispersion span 0.11 eV, or 6% of r²SCAN+rVV10's value."}, {"quantity": "reaction energy with all the products on the surface, from the layer and the gas apart", "eV": {"r²SCAN+rVV10": -0.43, "HSE06-D3(BJ)": -0.59, "optB88-vdW": -0.52, "rev-vdW-DF2": -0.18, "ωB97M-V": -0.67}, "agreement": "The slab's 5 methods with dispersion agree on the sign, and span 0.49 eV, or 114% of r²SCAN+rVV10's value."}, {"quantity": "reaction energy with its last product in the gas, from the layer and the gas apart", "eV": {"r²SCAN+rVV10": -0.18, "HSE06-D3(BJ)": -0.28, "optB88-vdW": -0.22, "rev-vdW-DF2": 0.04, "ωB97M-V": -0.4}, "agreement": "The slab's 5 methods with dispersion disagree on the sign, and span 0.44 eV, or 244% of r²SCAN+rVV10's value."}], "states": [{"state": "the reaction's top", "energy_eV": 0.6, "lengths_Å": {"Ru109–S98": 3.27, "Ru109–C120": 2.72}, "height_of_its_Ru_above_the_undisturbed_layer's_highest_heavy_atom_Å": 0.5, "bonded_neighbours_Å": {"S98": "C97 1.83, Hf84 2.54", "Ru109": "C122 1.82, C124 1.91, C111 2.08, C113 2.14, C110 2.25, C112 2.33", "C120": "O121 1.13"}, "bader_charges_e": {"S98": -0.56, "Ru109": 0.89, "C120": 1.13}, "gap_eV": {"r²SCAN+rVV10": 2.47, "HSE06-D3(BJ)": 3.26}, "dipole_e_Å": -0.05}, {"state": "the products on the surface", "energy_eV": -0.43, "lengths_Å": {"Ru109–S98": 2.5, "Ru109–C120": 4.84}, "height_of_its_Ru_above_the_undisturbed_layer's_highest_heavy_atom_Å": 0.2, "bonded_neighbours_Å": {"S98": "C97 1.83, Ru109 2.50, Hf84 2.63", "Ru109": "C122 1.81, C124 1.89, C111 2.09, C113 2.20, C110 2.25, C112 2.29, S98 2.50", "C120": "O121 1.13"}, "bader_charges_e": {"S98": -0.52, "Ru109": 0.89, "C120": 1.21}, "gap_eV": {"r²SCAN+rVV10": 3.19, "HSE06-D3(BJ)": 4.01}, "dipole_e_Å": -0.26}, {"state": "the surface without what leaves", "energy_eV": -0.18, "lengths_Å": {"Ru109–S98": 2.5}, "height_of_its_Ru_above_the_undisturbed_layer's_highest_heavy_atom_Å": 0.1, "bonded_neighbours_Å": {"S98": "C97 1.83, Ru109 2.50, Hf84 2.63", "Ru109": "C122 1.82, C124 1.89, C111 2.09, C113 2.20, C110 2.25, C112 2.29, S98 2.50"}, "bader_charges_e": {"S98": -0.53, "Ru109": 0.88}, "gap_eV": {"r²SCAN+rVV10": 3.26, "HSE06-D3(BJ)": 4.08}, "dipole_e_Å": -0.22}], "positions_Å": {"the reaction's top": "Hf79 1.88 3.23 15.09; Hf84 2.08 6.79 15.48; C97 4.00 6.68 18.63; S98 2.39 7.22 17.96; Ru109 0.87 4.83 19.57; C110 -1.08 5.19 18.50; C111 -1.19 4.62 19.80; C112 -0.93 5.45 20.91; C113 -0.61 3.30 19.91; H114 -1.23 4.54 17.64; H115 -1.30 6.24 18.34; H116 -0.89 5.02 21.90; H117 -1.19 6.50 20.85; H118 -0.55 2.84 20.89; H119 -0.72 2.61 19.08; C120 1.34 7.29 20.61; O121 0.80 8.26 20.85; C122 1.60 3.87 18.21; O123 1.84 3.07 17.37; C124 2.11 4.29 20.91; O125 2.81 3.89 21.72"}, "notes_on_the_results": {"doubts": ["Its saddle wasn't followed down to the reactants and the products."]}}], "not_searched": ["The layer leaves no site for a reaction in which its C bonds to the face's O."], "rates": {"celsius": [150, 250, 350], "gas_pressure_Pa": 10, "log10_collisions_with_a_site_per_second": [4.2, 4.2, 4.1], "the_whole_molecule": {"vibrations": "estimated", "entropy_of_adsorption_J_per_mol_K_at_250_C_and_1_bar": -171, "desorption": {"log10_prefactor_per_second_at_250_C": 16.9, "arrhenius_activation_energy_eV_at_250_C": {"r²SCAN+rVV10": 1.05, "rev-vdW-DF2": 0.81, "optB88-vdW": 1.12, "HSE06-D3(BJ)": 1.12, "ωB97M-V": 1.08}, "log10_rate_constant_per_second": {"r²SCAN+rVV10": [4.3, 6.7, 8.3], "rev-vdW-DF2": [7.2, 9.1, 10.3], "optB88-vdW": [3.6, 6.1, 7.8], "HSE06-D3(BJ)": [3.5, 6.1, 7.8], "ωB97M-V": [4.0, 6.5, 8.1], "spread": [3.7, 3.0, 2.5]}}, "log10_share_of_sites_taken_if_it_did_not_react": {"r²SCAN+rVV10": [-0.4, -2.6, -4.2], "rev-vdW-DF2": [-3.0, -4.9, -6.2], "optB88-vdW": [-0.1, -2.0, -3.7], "HSE06-D3(BJ)": [-0.1, -1.9, -3.7], "ωB97M-V": [-0.2, -2.3, -4.0], "spread": [2.9, 3.0, 2.5]}}, "reactions": [{"equation": "Ru(tmm)(CO)₃ → Ru(tmm)(CO)₂* + CO"}, {"equation": "[C₄H₉S]* + Ru(tmm)(CO)₃ → [C₄H₉S]Ru(tmm)(CO)₂* + CO, where the inhibitor's group is in square brackets", "vibrations": "calculated and estimated", "over_its_transition_state_from_the_bound_molecule": {"log10_prefactor_per_second_at_250_C": 12.9, "arrhenius_activation_energy_eV_at_250_C": {"r²SCAN+rVV10": 1.74, "rev-vdW-DF2": 1.66, "optB88-vdW": 1.65, "HSE06-D3(BJ)": 1.76, "ωB97M-V": 1.66}, "log10_rate_constant_per_second": {"r²SCAN+rVV10": [-7.8, -3.8, -1.1], "rev-vdW-DF2": [-6.8, -3.0, -0.5], "optB88-vdW": [-6.7, -2.9, -0.4], "HSE06-D3(BJ)": [-8.0, -4.0, -1.3], "ωB97M-V": [-6.8, -3.0, -0.5], "spread": [1.3, 1.1, 0.9]}}, "log10_reverse_rate_constant_per_second": {"r²SCAN+rVV10": [0.7, 3.0, 4.6], "rev-vdW-DF2": [1.8, 3.9, 5.4], "optB88-vdW": [1.5, 3.7, 5.2], "HSE06-D3(BJ)": [-0.6, 2.0, 3.7], "ωB97M-V": [-0.8, 1.8, 3.6], "spread": [2.6, 2.1, 1.8]}, "desorption_of_its_by_product": {"log10_rate_constant_per_second": {"r²SCAN+rVV10": ["at once", "at once", "at once"], "rev-vdW-DF2": ["at once", "at once", "at once"], "optB88-vdW": [12.6, "at once", "at once"], "HSE06-D3(BJ)": [12.5, 13.0, "at once"], "ωB97M-V": ["at once", "at once", "at once"]}}, "log10_chance_that_a_colliding_molecule_reacts_before_it_leaves": {"r²SCAN+rVV10": [-12.1, -10.5, -9.5], "rev-vdW-DF2": [-14.0, -12.1, -10.8], "optB88-vdW": [-10.3, -9.1, -8.2], "HSE06-D3(BJ)": [-11.5, -10.1, -9.1], "ωB97M-V": [-10.8, -9.5, -8.6], "spread": [3.7, 3.0, 2.6]}, "log10_rate_per_site_per_second_if_it_were_the_only_reaction": {"r²SCAN+rVV10": [-8.1, -6.4, -5.3], "rev-vdW-DF2": [-9.8, -7.9, -6.6], "optB88-vdW": [-6.8, -4.9, -4.1], "HSE06-D3(BJ)": [-8.1, -5.9, -5.0], "ωB97M-V": [-7.0, -5.3, -4.5], "spread": [3.0, 3.0, 2.5]}}]}}, "run_times": ["annealing of the layer with the learned potential PET-MAD and D3(BJ) (108 atoms): 335 s on 16 vCPUs (AMD EPYC).", "search for the precursor's poses on the layer with the learned potential PET-MAD and D3(BJ) (125 atoms): 779 s on 16 vCPUs (AMD EPYC).", "search for the precursor's reaction in the layer with the learned potential PET-MAD and D3(BJ), 2 runs (125 atoms): 1,847 to 2,786 s each on 16 vCPUs (AMD EPYC).", "r²SCAN+rVV10 relaxation of a molecule in the DFT code, with the learned potential PET-MAD choosing the steps, 2 runs (2 to 17 atoms): 14 to 42 s each on 8 vCPUs (AMD EPYC).", "r²SCAN+rVV10 single point of a molecule in the DFT code, with a search for lower electronic states, 2 runs (2 to 17 atoms): 18 to 45 s each on 8 vCPUs (AMD EPYC).", "r²SCAN+rVV10 relaxation, with the learned potential PET-MAD choosing the steps, 8 runs (108 to 125 atoms): 67 to 430 s each on 16 vCPUs (AMD EPYC, Intel Xeon).", "anneals by molecular dynamics, and relaxations with a learned potential, and not DFT, 3 runs (125 atoms): 60 to 121 s each on one shared H100.", "r²SCAN+rVV10 single point, with a search for lower electronic states, 8 runs (108 to 125 atoms): 125 to 846 s each on 16 vCPUs (AMD EPYC, Intel Xeon).", "r²SCAN+rVV10 search for a saddle in the DFT code, with the learned potential PET-MAD choosing the steps, 4 runs (125 atoms): 557 to 1,360 s each on 16 vCPUs (Intel Xeon).", "rev-vdW-DF2 single point, with a search for lower electronic states (108 atoms): 157 s on 16 vCPUs (Intel Xeon).", "optB88-vdW single point, with a search for lower electronic states (108 atoms): 113 s on 16 vCPUs (Intel Xeon).", "HSE06-D3(BJ) single point, with a search for lower electronic states (108 atoms): 815 s on 16 vCPUs (Intel Xeon).", "ωB97M-V single point, with a search for lower electronic states (108 atoms): 3,787 s on 16 vCPUs (Intel Xeon).", "rev-vdW-DF2 single point of a molecule in the DFT code, with a search for lower electronic states, 2 runs (2 to 17 atoms): 12 to 36 s each on 8 vCPUs (AMD EPYC).", "optB88-vdW single point of a molecule in the DFT code, with a search for lower electronic states, 2 runs (2 to 17 atoms): 10 to 38 s each on 8 vCPUs (AMD EPYC).", "HSE06-D3(BJ) single point of a molecule in the DFT code, with a search for lower electronic states (17 atoms): 16 s on one H200.", "ωB97M-V single point of a molecule in the DFT code, with a search for lower electronic states (17 atoms): 24 s on one H200.", "HSE06-D3(BJ) single point of a molecule in the DFT code, with a search for lower electronic states (2 atoms): 11 s on 8 vCPUs (AMD EPYC).", "ωB97M-V single point of a molecule in the DFT code, with a search for lower electronic states (2 atoms): 28 s on 8 vCPUs (AMD EPYC).", "rev-vdW-DF2 single points on 7 structures in the DFT code, with a search for lower electronic states (125 atoms): 884 s on 16 vCPUs (Intel Xeon).", "optB88-vdW single points on 7 structures in the DFT code, with a search for lower electronic states (125 atoms): 674 s on 16 vCPUs (Intel Xeon).", "HSE06-D3(BJ) single points on 7 structures in the DFT code, with a search for lower electronic states (125 atoms): 11,303 s on 16 vCPUs (Intel Xeon).", "ωB97M-V single points on 7 structures in the DFT code, with a search for lower electronic states (125 atoms): 32,017 s on 16 vCPUs (Intel Xeon).", "r²SCAN+rVV10 force constants by finite differences in the DFT code, 3 runs (108 to 125 atoms): 114 to 2,683 s each on 16 vCPUs (AMD EPYC, Intel Xeon).", "r²SCAN+rVV10 force constants by finite differences in the DFT code (17 atoms): 810 s on 8 vCPUs (AMD EPYC)."]}